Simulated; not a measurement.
{"formula": "Ba2Zn2Al", "space_group": "C2/m", "property": "orbital make-up of the electronic states", "method": {"name": "r²SCAN, with Löwdin's projections of the states", "program": "our DFT code", "known_error": "In our tests on 61 crystals, our DFT code and VASP agreed within 0.05 eV on a centre and 1 point on a share nine times in ten, but another choice of orbitals often changes a share by 10 to 60% of itself, and typically moves a centre by 0.1 eV, or by 0.3 for an early metal's d and 0.7 for a metal's p."}, "notes": ["Our DFT code projects the states on free atoms' orbitals, made orthogonal by Löwdin's method, and our own script averages over energy, so counts and shares are approximate.", "A shell's centre is the mean energy of the middle 80% of its filled states, over all its element's atoms, and its marks are the means around their 10% and 90% points. Its count includes its share of the bonds, so a formally empty shell has one too.", "In our tests against measurement (in arXiv:1505.05245 and arXiv:2007.11150), r²SCAN put the d states of Zn and Cd 1.6 to 3.2 eV too high.", "Energies are from the Fermi level, and states are counted down to −17 eV. A shell may have gaps between its marks, so its centre is a mean and needn't be a level. Weight in a distant band can pull a mark far out, and the centre too.", "Densities of states are of both spins, and are converged to about 5%, except beside narrow peaks and in dips. Those at the Fermi level are averaged over about 0.1 eV, so beside a steep edge they take in its tail.", "The rest of the states lies in shells that aren't named, such as most elements' outer s, or in no orbital, as between the atoms. Most metals' empty p shells aren't projected on, so their neighbours' counts and shares take in part of that weight.", "The empty d shell of Ba is projected on for the shares, and not for the counts.", "The d shell of Ba is wide enough to take in part of the neighbours' states, so its weight at the Fermi level can be too high.", "These states are calculated without spin–orbit coupling, which would split Ba 5p."], "values": {"filled_shells": {"Ba 5p": {"electrons_per_atom": 6.0, "centre_eV": -14.13, "lower_mark_eV": -14.4, "upper_mark_eV": -13.9}, "Zn 3d": {"electrons_per_atom": 10.0, "centre_eV": -7.22, "lower_mark_eV": -7.4, "upper_mark_eV": -7.1}, "Al 3p": {"electrons_per_atom": 3.4, "centre_eV": -1.72, "lower_mark_eV": -5.7, "upper_mark_eV": -0.2}}, "states_at_the_fermi_level_per_eV_per_atom": 0.82, "mean_states_per_eV_per_atom_in_ranges_from_the_fermi_level": {"−1.5 to 0 eV": 0.64, "−0.3 to 0 eV": 0.85, "0 to 0.3 eV": 0.72, "0 to 1.5 eV": 0.74}, "shares_at_the_fermi_level_percent": {"Ba 5d": 51, "Al 3p": 23, "Zn 3d": 1, "the rest": 25}, "states_at_the_fermi_level_per_eV_per_atom_of_its_element": {"Ba 5d": 1.05, "Zn 3d": 0.011, "Al 3p": 0.95}}, "structure": {"cell": {"a": 12.85, "b": 4.558, "c": 12.093, "beta": 118.59}, "sites": [["Ba", "4i", 0.0002, 0, 0.3448], ["Ba", "4i", 0.1992, 0, 0.1143], ["Zn", "4i", 0.304, 0, 0.4457], ["Zn", "4i", 0.4957, 0, 0.8845], ["Al", "4i", 0.2911, 0, 0.6591]], "relaxed_in": "r²SCAN", "starting_structure": "a calculated one from the Alexandria database"}, "ground_state": {"method": "r²SCAN", "program": "our DFT code", "energy_above_hull_meV_per_atom": 44, "magnetic_order": "none"}, "notes_on_the_results": {"notes": ["Within 1.5 eV of the Fermi level the density of states, per eV and atom and averaged over about 0.1 eV, is highest (0.97) at +0.90 eV. Within 1.5 eV of the Fermi level it is lowest (0.31) at the lower end of that range."]}, "run_times": {"this_property": ["Our DFT code, r²SCAN single point with density of states, 2 runs (10 atoms, 9×9×9 k-mesh, 16×16×16 k-mesh for the density of states): 2.2 to 2.4 min each on 16 vCPUs (AMD EPYC).", "Of these, the runs added for the analysis of the shells (methods run: r²SCAN) used 38 vCPU-minutes.", "Of these, the runs added for the analysis of the Fermi level (methods run: r²SCAN) used 36 vCPU-minutes.", "A calculation may also rest on runs that weren't added for it."]}}